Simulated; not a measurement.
{"formula": "Zr2VPtN", "space_group": "P4/mmm", "property": "relaxed structure and formation energy", "method": {"name": "r²SCAN", "program": "dft", "known_error": "On magnetic metals in our tests, it missed measured formation enthalpies by 0.08 eV per atom and volumes by 2% on average. Its competing phases and elements may have used any of our builds. Put on one zero, their energies agreed within 0.13 meV per atom in nine of ten, but about one magnetic run in fifty ended in another state."}, "notes": ["A learned potential took the relaxation's first steps, and DFT finished it. No distortion of lower symmetry was looked for, except any that an order of spins or orbitals brings, so the crystal may be unstable against one.", "The values with spin–orbit coupling rest on a further run, with no atom moved and the spins started along c. All the others leave it out.", "The hull is built from a list of measured and predicted phases of these elements, in the same method. Most of those were relaxed by a learned potential and then loosely by DFT, which in a few left the potential's cell as it was.", "In our tests the cohesive energies of 22 transition metals missed by 0.4 eV per atom on average, and a compound carries its elements' errors in proportion.", "The states at the Fermi level are averaged over about 0.1 eV.", "The formation energy is relative to ω-Zr (lower in r²SCAN than its usual form), bcc V, fcc Pt and N₂ molecules.", "Our list of phases has no other structure of this formula, so none was compared.", "r²SCAN can give a metal moments that are too large, or that the real one lacks, and can choose the wrong order."], "caution": "Some of these results are doubtful; see the notes after them.", "structure": {"cell": {"a": 4.445, "c": 3.95}, "sites": [["Zr", "2e", 0, 0.5, 0.5], ["V", "1a", 0, 0, 0], ["Pt", "1c", 0.5, 0.5, 0], ["N", "1b", 0, 0, 0.5]], "relaxed_in": "r²SCAN", "before_relaxation": {"source": "a calculated one from the Alexandria database", "space_group": "P4/mmm", "cell": {"a": 4.507, "c": 3.865}, "sites": [["Zr", "2e", 0, 0.5, 0.5], ["V", "1a", 0, 0, 0], ["Pt", "1c", 0.5, 0.5, 0], ["N", "1b", 0, 0, 0.5]]}}, "values": {"formation_energy_eV_per_atom": -1.237, "energy_above_hull_meV_per_atom": 40, "cohesive_energy_eV_per_atom": 6.54, "band_gap_eV": 0.0, "states_at_fermi_level_per_eV_per_atom": 0.16, "unenhanced_sommerfeld_coefficient_mJ_per_K2_per_mol_of_atoms": 0.38, "density_g_per_cm3": 9.41, "volume_Å3_per_atom": 15.61, "magnetic_order": "antiferromagnetic", "kind_of_order_is_decided_in_this_method": true, "net_moment_μB_per_formula_unit": 0.0, "formation_energy_with_spin_orbit_eV_per_atom": -1.235, "band_gap_with_spin_orbit_eV": 0.0, "states_at_fermi_level_with_spin_orbit_per_eV_per_atom": 0.15, "dimensions_of_bonding": 3, "is_polar": false, "nearest_neighbours_Å": {"V–N": 1.98, "Zr–N": 2.22, "Zr–Pt": 2.97}, "neighbours": {"Zr": "2 N at 2.22 Å (180° apart), 4 V at 2.97 Å, 4 Pt at 2.97 Å and 4 Zr at 3.14 Å", "V": "2 N at 1.98 Å (180° apart), 8 Zr at 2.97 Å and 4 Pt at 3.14 Å", "Pt": "8 Zr at 2.97 Å and 4 V at 3.14 Å [cuboctahedron]", "N": "2 V at 1.98 Å (180° apart) and 4 Zr at 2.22 Å [NV₂Zr₄ octahedron]"}, "shortest_distances_of_other_pairs_Å": {"V–V": 3.95, "Pt–Pt": 3.95}, "lowest_mixture_of_other_formulas": [{"formula": "ZrN", "space_group": "P6_3/mmc", "share_of_atoms": 0.308, "formation_energy_eV_per_atom": -1.953, "structure_is_from": "our own calculations"}, {"formula": "V13Pt3", "space_group": "Fm-3", "share_of_atoms": 0.246, "formation_energy_eV_per_atom": -0.419, "structure_is_from": "our own calculations"}, {"formula": "Zr3PtN", "space_group": "Cmcm", "share_of_atoms": 0.231, "formation_energy_eV_per_atom": -1.357, "structure_is_from": "Alexandria"}, {"formula": "ZrPt", "space_group": "Cmcm", "share_of_atoms": 0.215, "formation_energy_eV_per_atom": -1.207, "structure_is_from": "the Materials Project"}], "energy_above_that_mixture_meV_per_atom": 40}, "notes_on_the_results": {"notes": ["The ZrN in the mixture lies 16 meV per atom below a measured form, which is in space group Fm-3m (COD 1538058).", "It has no gap, as the valence and conduction bands overlap, by at least 0.41 eV.", "With spin–orbit coupling it has no gap, as the valence and conduction bands overlap by at least 0.43 eV. Without it there is none, as they overlap by at least 0.41 eV. The two overlaps come from different k-points, so a change in them needn't all be the coupling's.", "Its bands, in r²SCAN, touch or overlap only slightly, and that functional can close a real gap."]}, "run_times": {"relaxation_and_ground_state": ["The learned potential PET-OMat, first guess at the structure, which DFT may not use (5 atoms): 10 s on 4 vCPUs (AMD EPYC).", "r²SCAN single point, 9 runs: from 6 s (5 atoms, 384 k-points, light settings) to 27 s (10 atoms, 192 k-points, spin-polarised, light settings) on 4 vCPUs, summing to 2.2 min.", "r²SCAN single point (10 atoms, 576 k-points, spin-polarised): 14 s on 16 vCPUs (Intel Xeon).", "r²SCAN relaxation (5 atoms, 490 k-points, spin-polarised, 5 steps): 24 s on 4 vCPUs (Intel Xeon).", "r²SCAN relaxation, 2 runs (10 atoms, spin-polarised): 17 s (294 k-points, 5 steps) and 33 s (576 k-points, 4 steps) on 16 vCPUs (Intel Xeon).", "r²SCAN single point with band energies, 4 runs (10 atoms, 576 k-points, spin-polarised): from 13 s (bands at 42 k-points) to 27 s (bands at 419 k-points) on 16 vCPUs, summing to 72 s.", "r²SCAN single point with density of states (10 atoms, 128 k-points, 1,024-point k-mesh for the density of states, spin-polarised): 9 s on 16 vCPUs (Intel Xeon).", "r²SCAN+SOC single point with density of states (10 atoms, 128 k-points, 1,024-point k-mesh for the density of states): 37 s on 16 vCPUs (Intel Xeon).", "r²SCAN+SOC single point with band energies (10 atoms, 128 k-points, bands at 12 k-points): 18 s on 16 vCPUs (Intel Xeon).", "Together these used 64 vCPU-minutes."]}}